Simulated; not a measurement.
{"formula": "Bi5Fe2O12", "space_group": "C2/m", "property": "vacancy", "of": {"defect": "Fe vacancy", "charge": 0}, "method": {"name": "r²SCAN+U (U = 2.5 eV on Fe) supercell, relaxed in a fixed cell", "program": "dft"}, "notes": ["It is in an antiferromagnetic supercell of 152 atoms that repeats every 12.5 Å.", "With a U, the energy of elemental Fe has a shift that is fitted to measured formation enthalpies.", "In the compound the chemical potential of Fe is at most its element's, and wherever it is lower, the vacancy costs less by as much.", "Only the neutral defect was calculated, though in a crystal with a gap a charged one may cost less.", "The values leave out spin–orbit coupling.", "The remaining notes are on the crystal's structure and ground state.", "In our tests on oxides, the gap in r²SCAN with a U missed measured ones by 0.5 eV on average, and was about as often too wide as too narrow.", "r²SCAN+U can choose the wrong magnetic order, or give one to a crystal that really has none."], "caution": "Some of these results are doubtful; see the notes after them.", "values": {"formation_energy_with_its_atom_put_in_its_element_eV": 5.74, "element_as": "Fe's fitted energy", "change_of_net_moment_muB": 4.0}, "structure": {"cell": {"a": 12.534, "b": 6.088, "c": 7.127, "beta": 107.97}, "sites": [["Bi", "2a", 0, 0, 0], ["Bi", "4i", 0.3167, 0, 0.6625], ["Bi", "4i", 0.3122, 0, 0.1509], ["Fe", "4h", 0, 0.2348, 0.5], ["O", "4i", -0.0008, 0, 0.3053], ["O", "4i", 0.5008, 0, 0.6868], ["O", "8j", 0.1326, 0.2349, 0.0722], ["O", "8j", 0.1665, 0.2698, 0.5896]], "relaxed_in": "r²SCAN+U (U = 2.5 eV on Fe)", "starting_structure": "a calculated one from the Alexandria database"}, "ground_state": {"method": "r²SCAN+U", "program": "dft", "energy_above_hull_meV_per_atom": 56, "magnetic_order": "antiferromagnetic"}, "notes_on_the_results": {"notes": ["Another defect let the crystal relax to a form that is 2 meV per atom lower, so the crystal is unstable at 0 K.", "A magnetic order or a slight distortion makes its Fe atoms unlike, and this is the cheapest that was calculated.", "Relaxing moves the nearest atoms: 6 O by between 0.19 Å inwards and 0.31 Å outwards. That counts only the distance from the site, and the whole move is up to 1.12 Å. The distances that shorten by 0.4 Å or more, to under 3.6 Å, are 1 O–O from 2.92 to 1.38 Å, 1 Fe–O from 3.62 to 2.91 Å, 1 Bi–O from 4.36 to 3.34 Å, 1 Bi–O from 3.81 to 3.35 Å, 2 Bi–O from 4.12 to 3.41 Å, 1 O–O from 3.20 to 2.74 Å and 2 more, which may include new bonds.", "The crystal's gap in r²SCAN+U is 0.13 eV, and the vacancy leaves no level deep in it, and no free electrons or holes.", "If Fe's charge in the crystal is +3, as was assumed, its vacancy leaves three holes. A U can hold them on single atoms, so relaxations were started with them on chosen atoms, and with none chosen. In the lowest, they go partly to 1 Fe at 3.3 Å from the empty site. The moment within that atom's sphere is 2.6 μB, against 3.9 in the crystal. Of the three starts, one ended in that state. The start on 1 Fe at 2.8 Å, 1 Fe at 6.1 Å and 1 Fe at 6.3 Å ended with them on no single atom with a U, 0.23 eV higher. The start with none chosen ended with them on no single atom with a U, 0.23 eV higher. No start put a lone hole on a single anion. Other placements may be lower.", "The vacancy is set against the supercell relaxed without it, which lies 0.05 eV under the undistorted crystal. A learned potential (PET-OMat) gave DFT its first guesses. It also pushed the atoms around this vacancy to look for other minima, and the lowest that it reached in that way led DFT to the form that counts. Such a search can miss a still lower one. Two further starting structures for DFT, on one of the sites, had a new bond between two of the vacancy's anions. Those gave no clearly lower form. Also relaxed: another Fe from a pushed guess, 0.11 eV higher (its largest move is O's 1.31 Å and its shortest new contact is O–O at 1.39 Å); Fe from its first guess, 0.41 eV higher (its largest move is Fe's 0.46 Å); Fe from a starting structure with bonded anions, 0.63 eV higher (its largest move is O's 1.72 Å and its shortest new contact is O–O at 1.24 Å); another Fe from its first guess, 0.64 eV higher; Fe from a starting structure with bonded anions, 0.80 eV higher.", "The remaining notes are on the crystal's structure and ground state.", "In its magnetic order, a distortion shifts atoms by up to 0.06 Å, which is averaged out in the structure that is given.", "The ground state's band edges weren't searched for again with spin–orbit coupling, so its gap with that may be too wide."]}, "run_times": {"this_property": ["Choice of a supercell: 2 s on 16 vCPUs (Intel Xeon).", "The learned potential PET-OMat, relaxations of a supercell with a vacancy (151 atoms, 2 defect positions): 2.5 min on 16 vCPUs (Intel Xeon).", "r²SCAN+U relaxation in a fixed cell, 19 runs (6 k-points, spin-polarised): from 9.2 min (151 atoms, 8 steps) to 24 min (151 atoms, 25 steps) on 16 vCPUs (AMD EPYC), summing to 4.8 h.", "r²SCAN+U single point, 4 runs (spin-polarised): from 54 s (76 atoms, 12 k-points) to 16 min (152 atoms, 3×3×3 k-mesh) on 16 vCPUs (AMD EPYC), summing to 33 min.", "r²SCAN+U single point (151 atoms, 3×3×3 k-mesh, spin-polarised): 9.7 min on 32 vCPUs (AMD EPYC).", "Together these used 92 vCPU-hours.", "Its runs, timed or not, include those on the perfect crystal, but not any shared ones behind its element's energy."]}}